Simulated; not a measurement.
{"material": "amorphous Hf₅₄Si₄₆ oxynitride with 50% N", "nominal_atomic_percent": {"Hf": 20.77, "N": 30.77, "O": 30.77, "Si": 17.69}, "how_its_cells_were_made": "The learned potential PET-MAD-S 1.6 cooled 6 melts of about 100 atoms (starting temperature 4200 to 4400 K) at 93 to 98 K/ps, with its pressure corrected to DFT's, to 45% of their starting temperature, and then to 300 K in a few ps. VASP, in r²SCAN+rVV10 without spin, then relaxed each glass's atoms and volume at 0 K. Springs kept the hot anions from pairing. So fast a quench leaves more disorder than a real glass has, and the composition may really crystallise or unmix.", "cells": 6, "density": {"method": "The volume that VASP's r²SCAN+rVV10 gave after the learned potential's quench.", "known_error": "It was 4% from the measured density (root mean square) in 45 oxide glasses and dense films.", "g_per_cm3": 6.97}, "thermal_conductivity": {"method": "Calculated by the harmonic theory of Allen and Feldman, in r²SCAN+rVV10 without spin, by our plane-wave PAW DFT code. That relaxed each cell's atoms again at its volume, to 0.003 eV/Å, and found its force constants by perturbation theory, at 500 eV and Γ. They were interpolated to 4×4×4 wavevectors, with the long-ranged forces of the Born charges. A mode's diffusivity sums its couplings to the others by the heat flux, and we gave that sum's delta function a Gaussian's standard deviation of 1.3 to 1.5 meV, which is four spacings of the lower half of the modes. The modes have Bose–Einstein statistics, and the structure is frozen at every temperature. Anharmonicity, the long free paths of sound waves, any electrons' heat and a film's interfaces are left out.", "known_error": "It usually reads low, and it failed its check on films. For about 55 bulk oxide glasses at room temperature, it gave a median 0.8 of the measured value, and 0.65 to 1.1 for eight in ten. About a quarter of those were measured as diffusivities, which we multiplied by our own heat capacities. For 19 oxide and nitride films the median was 0.8 too, but that range was 0.5 to 1.6, and it predicted the changes between one laboratory's films no better than assuming none. In–Zn and In–Ga–Zn oxides read 0.45 to 0.75, and no oxide of Hf or Zr could be checked. Other temperatures are nearly unchecked, and the cold values can be much lower still, as Si₃N₄'s was at 100 K.", "numerical_tests": "In tests on three to fourteen oxide cells each, other k-points, a higher cutoff or HSE06 moved the value at 300 K by under 2%. Twice the atoms moved Al₂O₃'s by 2%, and SiO₂'s by −1 ± 8%. VASP's force constants, with our own sum, agreed within 3% in two cells.", "at_300_k_w_per_m_k": 0.689, "its_standard_error_over_the_cells": 0.01, "by_cell_at_300_k_w_per_m_k": {"1": 0.692, "2": 0.703, "3": 0.735, "4": 0.646, "5": 0.659, "6": 0.698}, "thermal_diffusivity_at_300_k_mm2_per_s": 0.305, "by_temperature_w_per_m_k": {"100 K": 0.313, "150 K": 0.441, "200 K": 0.545, "250 K": 0.626, "300 K": 0.689, "400 K": 0.774, "500 K": 0.826, "600 K": 0.859}}, "minimum_thermal_conductivity": {"method": "Cahill and Pohl's formula, for comparison, with the speeds of sound from Voigt's averages of VASP's r²SCAN+rVV10 elastic constants. For those a learned potential proposed how the ions follow a strain.", "known_error": "For about 75 oxides and nitrides, the value at 300 K was a median 1.0 times the measured one, and 0.7 to 1.6 for eight in ten. Such cells' Young's moduli average about a fifth under the measured ones, so the speeds are probably a tenth low.", "longitudinal_and_transverse_speeds_km_per_s": [5.35, 2.92], "at_300_k_w_per_m_k": 1.0, "at_high_temperature_w_per_m_k": 1.2}, "thermodynamics": {"method": "Our harmonic sums over the same r²SCAN+rVV10 modes of our DFT code, at constant volume.", "known_error": "They weren't checked against measurements. They leave out anharmonicity, expansion, the glass transition and the configurational entropy.", "heat_capacity_j_per_g_k": {"100 K": 0.125, "150 K": 0.189, "200 K": 0.243, "250 K": 0.288, "300 K": 0.324, "400 K": 0.375, "500 K": 0.407, "600 K": 0.428}, "vibrational_entropy_at_300_k_j_per_k_and_mole_of_atoms": 16.7, "zero_point_energy_mev_per_atom": 86.6}, "vibrations": {"method": "Our sums over the same harmonic r²SCAN+rVV10 modes and Allen–Feldman diffusivities of our DFT code, with the cells pooled. A participation ratio is 1 where all atoms share a mode's energy equally.", "known_error": "They weren't checked against measurements. In four cells of various glasses, VASP's wavenumbers agreed within about 5 cm⁻¹ (root mean square). So small a cell describes the lowest band poorly, and overstates a localised mode's participation ratio.", "columns": ["per cent of the modes", "their mean diffusivity in mm²/s", "per cent of the conductivity at 300 K", "their mean participation ratio at Γ", "per cent of the infrared intensity at Γ, by the Born charges of every cell"], "by_wavenumber_per_cm": {"0 to 100": [8.0, 0.51, 19.8, 0.16, 0.6], "100 to 200": [15.1, 0.311, 22.2, 0.23, 3.0], "200 to 300": [12.1, 0.271, 14.4, 0.35, 6.9], "300 to 400": [11.8, 0.286, 13.2, 0.35, 8.3], "400 to 500": [12.0, 0.293, 12.0, 0.35, 13.8], "500 to 600": [10.5, 0.264, 8.0, 0.31, 12.6], "600 to 700": [7.2, 0.26, 4.4, 0.24, 11.3], "700 to 800": [6.3, 0.205, 2.4, 0.2, 10.5], "800 to 900": [6.4, 0.197, 1.8, 0.16, 13.2], "900 to 1000": [5.4, 0.185, 1.1, 0.12, 10.3], "1000 to 1100": [4.0, 0.187, 0.6, 0.08, 7.5], "1100 to 1200": [1.2, 0.08, 0.1, 0.04, 1.9]}}, "dielectric_response": {"method": "Perturbation theory in r²SCAN+rVV10 by our DFT code, on a shifted 2×2×2 mesh, with the ions' part from the harmonic modes at Γ. One soft mode can dominate that part in a cell, so these are medians over every cell.", "known_error": "These weren't themselves checked against measurements. In 356 oxide cells both constants were a median 2% above those of a method in VASP, whose static constant erred by about 25% against measured oxides. That one was 1.6 to 1.8 times too high for five of nine films with much La or Zr, and only 0.4 to 0.6 of the four highest measured constants, those of Nb₂O₅, SrTa₂O₆, LaLuO₃ and a bismuth borate.", "electronic_dielectric_constant": 4.69, "static_dielectric_constant": 16.2, "mean_born_charges_e": {"Hf": 4.69, "N": -2.79, "O": -2.35, "Si": 3.46}}, "run_times": ["r²SCAN+rVV10 relaxation, perturbation theory with a field and Allen–Feldman sums in our DFT code, 6 runs (96 to 104 atoms): 507 to 724 s each on 16 vCPUs (AMD EPYC)."]}